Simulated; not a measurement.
{"film": "amorphous InGaZnO₄ of low density (5.24 g/cm³)", "defect": "one H in an oxygen vacancy", "method": "Plane-wave PAW DFT in VASP 6.6.1, with the potentials In_d, Ga_d_GW, Zn, O and H, at 450 eV, in a periodic amorphous cell of about 72 metal atoms, made self-consistent at the one k-point (¼, ¼, ¼). Each run begins with a rough one in PBEsol, which in a charged cell gives a BRMIX warning, as it starts from neutral atoms. Every run is a single point at a structure that r²SCAN relaxed in our DFT code, in a cell that a learned potential had quenched. A defect's structure is a minimum from a search about one site. It needn't be the lowest there, nor its charge the stable one. The cell has one defect for about 100 O, and a uniform background cancels any charge. Its O are matched to the perfect film's by the least movement, which also names any vacant site, and a distance from the defect is from the nearest of that site and its H. r²SCAN and LAK are meta-GGAs, and HSE06 is a screened hybrid. A quadrupole coupling, as NMR sees it, is C_Q = eQV_zz/h, where V_zz is the largest principal value in size of the electric field gradient at the nucleus, with the atoms at rest and no spin. η is that tensor's asymmetry, from 0 to 1, and near 1 the sign of C_Q means little. Q is 2.85783 for ²H, −25.58 for ¹⁷O, 772 for ¹¹⁵In, 107 for ⁷¹Ga and 122 for ⁶⁷Zn, in mb (Pyykkö, Mol. Phys. 116, 1328, 2018), the last good to 8%. The cores are frozen, so their polarisation is left out. The atoms described are any H, any hydroxyl's O, the nearest metal to any H on metal and, where electrons are trapped, the nearby metal or pair of metals whose spheres gain most s electrons in r²SCAN. Beside an H, those must also match the metals that hold the electrons in our DFT code. If that leaves no O or no metal, the most changed one is added, which is that within 4 Å whose 1s level the defect moves most, up or down. In, Ga and Zn count as bonded to O within 2.65, 2.35 and 2.5 Å, and to H within 2.45, 2.2 and 2.25, and H to O within 1.3.", "film's_making": "The film is modelled by 8 cubic, periodic and stoichiometric cells of 168 atoms, with no surface and no hydrogen of their own. A learned potential cooled each from a melt, at 10 K/ps from 1,900 to 700 K, in a swollen box that it then released, which left it less dense, with wider voids. r²SCAN relaxed the cells to zero pressure, though a cube keeps a shear stress of about 1 GPa, and aged them: it put a vacancy (neutral, and +2) or a proton at each O, or a hydride beside each metal atom, relaxed, undid that and relaxed again, and kept any form that was over 0.04 eV lower with no O–O or metal–metal bond. A wider search can still find lower ones. A sputtered or ALD film isn't made so, and its structure may differ.", "known_errors": "Against PySCF's r²SCAN with all electrons in 11 small molecules, the gradients at In, Ga and Zn were on average 10 to 12% too small with the usual potentials, and 2 to 4% with semicore ones, which free the next s and p shells. With either they were about 4% too small at O, and 3% too large at H. In four cells of amorphous InGaZnO₄, semicore potentials raised In's by 10%, Ga's by 9% and Zn's by 4%. No value here is corrected for that. In five defects' cells with the usual potentials, a cutoff of 600 eV or four k-points moved an element's in r²SCAN by under 1% on average. No larger cell was tried, and no second code has repeated a film.", "lab_check": "Against seven measured couplings of Zn, Ga and O in crystalline oxides and hydroxides, r²SCAN's median miss was 20%, which misses our bar of 15%, LAK's 20% and HSE06's 18%. r²SCAN's were 20 to 26% too small at three Ga, 43% at the one Zn, and up to 17% too large at three O. With semicore potentials, which we tried afterwards, its median miss was 18%. We found none at In or H, or in a film.", "series": "Quadrupole couplings: single H atoms in oxygen vacancies in amorphous InGaZnO₄ of low density (5.24 g/cm³)", "cell": {"name": "cell 8, site 75", "atoms_with_no_defect": "In24 Ga24 Zn24 O96", "side_Å": 13.34, "film's_density_g/cm³": 5.24}, "charge": "−1", "hydrogen_is": "H on metal", "metals_about_the_vacant_site_in_the_perfect_film": "Ga2Zn", "atoms_within_4_Å_of_the_defect_or_described_below,_by_their_numbers_in_this_cell,_xyz_in_Å": "the vacant site: -0.10 0.01 0.20; H 167: 0.00 0.00 0.00; Ga 28: -0.77 -0.53 -1.41; Ga 25: 0.45 -1.22 1.27; O 75: 2.10 -1.49 0.28; O 162: -2.53 -0.37 -1.00; O 108: 1.08 -0.38 2.75; O 150: -0.35 -2.33 -1.58; O 138: -0.08 0.28 -2.85; O 137: -1.83 2.43 0.21; Zn 58: 2.98 0.11 -0.17; Zn 71: -3.01 1.18 1.22; In 17: -1.26 -3.15 0.90; O 157: 3.07 1.37 1.25; In 2: 1.99 0.22 -3.17; Ga 30: 1.41 -2.99 -1.84; O 145: -3.02 -0.10 2.69", "about_this_form": ["Its H is bonded as at charge +1, and metals nearby trap the two further electrons. Except in Ga-rich films with no In, such forms nearly always lie over their site's form at +1 in HSE06, even with the Fermi level at the conduction edge."], "nuclei": [{"nucleus": "²H of atom 167", "is": "an H on metal", "neighbours_(and_how_many_O_each_metal_has)": "Ga at 1.69 Å (3 O), Ga at 1.82 Å (2 O); nearest O at 2.59 and 2.74 Å", "C_Q_MHz": {"r²SCAN": 0.056, "LAK": 0.059, "HSE06": 0.059}, "η": {"r²SCAN": 0.37, "LAK": 0.36, "HSE06": 0.37}}, {"nucleus": "¹⁷O of atom 108", "is": "the most changed O within 4 Å", "neighbours_(and_how_many_O_each_metal_has)": "Ga at 1.81 Å (2 O), Zn at 1.95 Å (4 O), Zn at 1.96 Å (4 O)", "from_the_defect_Å": 2.84, "in_the_perfect_film": "Ga at 1.80 Å (4 O), Zn at 1.92 Å (4 O), Zn at 1.92 Å (4 O)", "moved_from_there_Å": 0.32, "in_the_perfect_film_in_r²SCAN": {"C_Q_MHz": -4.33, "η": 0.71}, "C_Q_MHz": {"r²SCAN": -4.19, "LAK": -3.87, "HSE06": -4.39}, "η": {"r²SCAN": 0.64, "LAK": 0.61, "HSE06": 0.65}}, {"nucleus": "⁷¹Ga of atom 28", "is": "the nearest metal to an H on metal", "neighbours": "O at 1.79, 1.81 and 1.85 Å; H at 1.69 Å; nearest metal Ga at 3.02 Å", "from_the_defect_Å": 1.69, "in_the_perfect_film": "O at 1.81, 1.84, 1.86 and 1.88 Å; nearest metal Zn at 2.86 Å", "moved_from_there_Å": 0.16, "in_the_perfect_film_in_r²SCAN": {"C_Q_MHz": 16.1, "η": 0.4}, "C_Q_MHz": {"r²SCAN": -15.2, "LAK": -15.3, "HSE06": -16.1}, "η": {"r²SCAN": 0.73, "LAK": 0.73, "HSE06": 0.76}}, {"nucleus": "⁷¹Ga of atom 25", "is": "a metal with a share of the trapped electrons", "neighbours": "O at 1.81 and 1.94 Å; H at 1.82 Å; nearest metal In at 2.61 Å", "from_the_defect_Å": 1.72, "in_the_perfect_film": "O at 1.80, 1.81, 1.88 and 1.88 Å; nearest metal Zn at 3.06 Å", "moved_from_there_Å": 1.46, "s_electrons_gained_in_r²SCAN": 0.14, "in_the_perfect_film_in_r²SCAN": {"C_Q_MHz": 16.7, "η": 0.95}, "C_Q_MHz": {"r²SCAN": -32.9, "LAK": -34.2, "HSE06": -34.5}, "η": {"r²SCAN": 0.82, "LAK": 0.8, "HSE06": 0.82}}, {"nucleus": "¹¹⁵In of atom 17", "is": "a metal with a share of the trapped electrons", "neighbours": "O at 2.11, 2.15 and 2.17 Å; nearest metal Ga at 2.61 Å", "from_the_defect_Å": 3.44, "in_the_perfect_film": "O at 2.04, 2.07, 2.17, 2.18 and 2.34 Å; nearest metal Zn at 3.04 Å", "moved_from_there_Å": 1.41, "s_electrons_gained_in_r²SCAN": 0.12, "in_the_perfect_film_in_r²SCAN": {"C_Q_MHz": -324, "η": 0.53}, "C_Q_MHz": {"r²SCAN": 259, "LAK": 264, "HSE06": 276}, "η": {"r²SCAN": 0.86, "LAK": 0.93, "HSE06": 0.88}}], "other_atoms_within_4_Å": {"columns": "the atom (and its neighbours), its distance from the defect in Å, C_Q in MHz in the perfect film in r²SCAN, the same here in r²SCAN, LAK and HSE06, and η here in r²SCAN", "rows": ["O 75 (Ga2Zn) 2.59 4.67 4.85 4.67 4.97 0.34", "O 162 (Ga2Zn, was Ga2Zn2) 2.74 -2.88 -4.06 -3.78 -4.30 0.75", "O 150 (InGa2) 2.84 5.10 4.39 4.11 4.59 0.57", "O 138 (InGaZn) 2.86 5.20 4.99 4.54 5.22 0.39", "O 137 (GaZn2) 2.98 5.72 4.66 4.34 4.74 0.50", "Zn 58 (3 O, was 4 O) 2.99 26.8 55.5 56.5 56.0 0.20", "Zn 71 (4 O) 3.30 20.9 23.9 24.3 24.4 0.51", "O 157 (GaZn2, was Ga2Zn) 3.58 4.52 4.90 4.65 5.06 0.60", "In 2 (5 O) 3.75 142 92 90 98 0.17", "Ga 30 (4 O) 3.78 -6.8 -13.8 -14.1 -14.6 0.33", "O 145 (Ga2Zn) 3.84 6.11 5.12 4.69 5.31 0.47"]}, "run_times": ["r²SCAN ground state, with core levels and field gradients, in VASP, 2 runs (168 atoms): 455 to 573 s each on 16 vCPUs (AMD EPYC).", "LAK ground state, with core levels and field gradients, in VASP (168 atoms): 746 s on 16 vCPUs (AMD EPYC).", "HSE06 ground state, with core levels and field gradients, in VASP (168 atoms): 2,804 s on 16 vCPUs (AMD EPYC)."]}